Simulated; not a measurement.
{"formula": "Rb2Li2SiO4", "space_group": "P-1", "property": "point defect", "of": {"defect": "O vacancy", "site": ["O", "2i", 0.2298, 0.2057, 0.9023]}, "method": {"name": "DD-RSH-CAM supercell at one k-point, with the atoms held where r²SCAN left them after a search in PBEsol, and corrected for its size", "program": "VASP 6.6.1, with our DFT code for the band gap and the permittivities, and pydefect 0.10.1 for the correction", "known_error": "Seven anion vacancies' levels were 0.2 eV from measured ones on average."}, "notes": ["Only the nearest neighbours are listed, so longer bonds may be left out.", "In our tests on nine oxides of Zn, Cd or main-group metals, DD-RSH-CAM's gap was always wider than the measured one, by 0.7 eV on average. So this gap may be too wide, and levels may lie nearer one edge or both than is given.", "The remaining notes are on the crystal's structure and ground state.", "The gap in r²SCAN is typically 20 to 30% too narrow, by our tests."], "caution": "Some of these results are doubtful; see the notes after them.", "values": {"host_band_gap_eV": 8.23, "stable_charges": [2, 1, 0], "further_charges_may_be_stable": true, "transition_levels": [{"charges": "+2/+1", "above_valence_band_eV": 4.51, "below_conduction_band_eV": 3.72}, {"charges": "+1/0", "above_valence_band_eV": 4.79, "below_conduction_band_eV": 3.44}]}, "structure": {"cell": {"a": 5.458, "b": 5.634, "c": 8.672, "alpha": 83.65, "beta": 74.92, "gamma": 85.94}, "sites": [["Rb", "2i", 0.025, 0.1521, 0.2651], ["Rb", "2i", 0.2911, 0.7256, 0.0205], ["Li", "2i", 0.1971, 0.593, 0.4197], ["Li", "2i", 0.4287, 0.1857, 0.4387], ["Si", "2i", 0.3535, 0.3137, 0.72], ["O", "2i", 0.1398, 0.3581, 0.6128], ["O", "2i", 0.2298, 0.2057, 0.9023], ["O", "2i", 0.4196, 0.8663, 0.3807], ["O", "2i", 0.4994, 0.5598, 0.7191]], "relaxed_in": "r²SCAN", "starting_structure": "a calculated one from the Materials Project"}, "ground_state": {"method": "r²SCAN", "program": "our DFT code", "energy_above_hull_meV_per_atom": 0, "magnetic_order": "none"}, "notes_on_the_results": {"notes": ["Charges from +2 to 0 were calculated, in a supercell of 72 atoms whose images lie 10.3 Å apart. There, at one mean-value k-point, away from Γ, VASP relaxed eight defect structures with PBEsol, and then, with r²SCAN, the best at each charge that the defect held. A relaxation stops, often at its first step in the second functional, once it is predicted to gain under 4 meV more in the first or 8 meV in the second, and that gain is counted. One that runs out of steps may have up to 50 meV left. The size correction (after Kumagai and Oba) uses a static permittivity of 7.0 to 9.9 by axis. Of three sites it is on the one that is lowest at a charge of +2, by 1.23 and 1.27 eV in PBEsol. Its other charges were started only there, and on another site its levels may differ. Of the four sites that O has, only three were calculated.", "VASP then ran DD-RSH-CAM on three of the defect's structures and on the perfect cell, with the atoms held. Those are the states that were stable in r²SCAN or might become so, and the hybrid hasn't tested any other charge. The valence-band top is the perfect cell's highest level, moved by r²SCAN's step from its k-point to the true top, and the gap of 8.2 eV is DD-RSH-CAM's by our DFT code. DD-RSH-CAM's share of exact exchange falls from 100% at short range to 38% at long range, which is the inverse of the crystal's electronic permittivity, and is half way between at 0.3 Å.", "As the Fermi level rises through the gap, the defect's charge goes from +2 to +1, then 0. (+2/+1) lies 4.51 eV above the valence-band top and 3.72 eV below the conduction-band bottom. (+1/0) lies 4.79 eV above the valence-band top and 3.44 eV below the conduction-band bottom. No negative state was found to be stable in the gap.", "Counting from the valence-band top, the study from r²SCAN's energies, in HSE06's gap of 5.7 eV, has (+2/+1) at 2.31 eV; (+1/0) at 2.98 eV. That puts (+2/+1) 3.42 eV and (+1/0) 2.75 eV below HSE06's conduction-band bottom.", "At a charge of +2, one Si atom nearby moves 1.0 Å away from the site, and then has 4 O at 1.59 to 1.79 Å. At a charge of +1, with one unpaired electron and 84% of the atoms' spin on one Si and three O, its nearest Si (at first 1.62 Å away) moves about 0.15 Å outwards. At a charge of 0, its nearest Si (at first 1.62 Å away) moves about 0.1 Å inwards.", "At a charge of 0, DD-RSH-CAM leaves a force of 1.0 eV/Å, net of any in the perfect cell, on an atom, so that state might gain up to some tenths of an eV by relaxing.", "No run was made at a negative charge, since the search stops where PBEsol shows no level of the defect's own for more electrons, so such a state isn't ruled out."]}, "run_times": {"this_property": ["Our DFT code, r²SCAN DFPT permittivity and Born charges with their ground state (18 atoms, 36 k-points, further k-points of its own for the field's response): 27 s on 16 vCPUs (Intel Xeon).", "Our DFT code, RPA@r²SCAN dielectric matrix at one q-point with its ground state (18 atoms, 2 k-points, 1,067 empty bands, 150 eV screening cutoff): 38 s on 16 vCPUs (Intel Xeon).", "Our DFT code, DD-RSH-CAM single point (18 atoms, 24 k-points): 96 s on 16 vCPUs (Intel Xeon).", "Our DFT code, DD-RSH-CAM's screened stand-in single point with band energies (18 atoms, 24 k-points, bands at 1 k-point): 78 s on 16 vCPUs (Intel Xeon).", "Our DFT code, r²SCAN single point (18 atoms, 36 k-points): 9 s on 4 vCPUs (Intel Xeon).", "Our DFT code, HSE06 single point with band energies (18 atoms, 24 k-points, bands at 1 k-point): 49 s on 16 vCPUs (AMD EPYC).", "Our DFT code, r²SCAN single point with band energies (18 atoms, 84 k-points, bands at 4 k-points): 8 s on 16 vCPUs (Intel Xeon).", "Our DFT code, r²SCAN DFPT Γ-point phonons, permittivity and Born charges with their ground state (18 atoms, 36 k-points, further k-points of its own for the field's response): 1.7 min on 4 vCPUs (Intel Xeon 6975P-C).", "pydefect, finite-size charge corrections, 10 runs: 2 to 4 s each on 4 vCPUs, summing to 22 s.", "Its runs, timed or not, include those on the perfect crystal, and the semilocal search for the defect's structures."]}}